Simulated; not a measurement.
{"formula": "SnN2Se2", "space_group": "C2/m", "property": "band gap", "method": {"name": "HSE06, without phonons or spin–orbit coupling, but for the values that name the coupling", "program": "dft", "known_error": "In our tests on 150 semiconductors to which it gave 1 to 4 eV, HSE06 missed the measured gap by 0.3 eV on average, and was up to about 1 eV too narrow in ionic ones."}, "notes": ["HSE06's band edges were sought on its k-mesh, at points where the ground state's bands lie at or near their edges, and where its own levels pointed to a narrower gap. So a place that symmetry doesn't fix is usually taken from those bands, and is only rough.", "The change that spin–orbit coupling makes to the gap is from HSE06 made self-consistent with it.", "In our tests on 16 gaps under 4 eV, HSE06 with the coupling was 0.2 eV narrower than measured on average, and it can be 1 eV narrower in an ionic crystal.", "Coordinates of k are in the reciprocal axes of the conventional cell."], "structure": {"cell": {"a": 6.612, "b": 3.814, "c": 9.873, "beta": 97.88}, "sites": [["Sn", "2a", 0, 0, 0], ["N", "4i", 0.0544, 0, 0.463], ["Se", "4i", 0.3662, 0, 0.1611]], "relaxed_in": "r²SCAN+rVV10", "starting_structure": "a calculated one from the Alexandria database"}, "values": {"band_gap_eV": 1.44, "gap_type": "indirect", "valence_top_at": "near k = (0.25, 0, −0.4)", "conduction_bottom_at": "zone-boundary point k = (0.5, 0.5, 0)", "least_direct_gap_eV": 1.83, "least_direct_gap_at": "zone-boundary point k = (0.5, 0.5, 0)", "band_gap_with_spin_orbit_eV": 1.39, "least_direct_gap_with_spin_orbit_eV": 1.8}, "ground_state": {"method": "r²SCAN+rVV10", "program": "dft", "energy_above_hull_meV_per_atom": 16, "band_gap_eV": 1.05, "band_gap_with_spin_orbit_eV": 1.03, "magnetic_order": "none"}, "run_times": {"this_property": ["HSE06 single point with band energies, 2 runs (5 atoms): 11 s (30 k-points, bands at 3 k-points) and 18 s (144 k-points, bands at 5 k-points) on 16 vCPUs (AMD EPYC).", "HSE06+SOC single point with band energies (5 atoms, 30 k-points, bands at 3 k-points): 35 s on 16 vCPUs (AMD EPYC).", "Together these used 17 vCPU-minutes."]}}